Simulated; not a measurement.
{"formula": "EuF3", "space_group": "Pnma", "property": "relaxed structure and ground state", "method": {"name": "optB86b-vdW", "program": "VASP 6.6.1", "in_general": "The crystal is relaxed with density functional theory in VASP, a plane-wave PAW code, using optB86b-vdW, a nonlocal van der Waals functional, with spin. DFT starts from a learned potential's guess (PET-MAD or PET-OMat) where that lies near the starting structure, and from the starting structure too where the guess goes far. A few collinear magnetic orders are tried wherever a moment survives, and the relaxation keeps the starting symmetry unless such an order lowers it. All this is at 0 K, for perfectly ordered crystals, without zero-point energy, spin–orbit coupling or a Hubbard U. VASP gives the energies, forces and stresses, and our own optimiser moves the atoms and the cell, with the stress corrected for the finite cutoff.", "caveats": ["The ground state's runs didn't search the filling of the open d or f shell, so a state of lower energy, perhaps with a gap, may have been missed."]}, "caution": "Some of these results are doubtful; see the notes after them.", "values": {"volume_Å3_per_atom": 12.82, "density_g_per_cm3": 6.77, "formation_energy_eV_per_atom": -3.802, "band_gap_eV": 0.0, "magnetic_order": "ferromagnetic", "net_spin_moment_μB_per_formula_unit": 6.0, "largest_atomic_spin_moment_μB": 5.94}, "structure": {"cell": {"a": 6.651, "b": 7.041, "c": 4.379}, "sites": [["Eu", "4c", 0.134, 0.25, 0.0608], ["F", "4c", 0.4824, 0.25, 0.9262], ["F", "8d", 0.1654, 0.5658, 0.8967]], "relaxed_in": "optB86b-vdW", "starting_structure": "a measured one from the Crystallography Open Database", "before_relaxation": {"space_group": "Pnma", "cell": {"a": 6.616, "b": 7.013, "c": 4.392}, "sites": [["Eu", "4c", 0.135, 0.25, 0.063], ["F", "4c", 0.478, 0.25, 0.924], ["F", "8d", 0.171, 0.565, 0.893]]}}, "measured": ["Measured at an unlisted temperature: a = 6.616 Å, b = 7.013 Å and c = 4.392 Å (Journal of Alloys and Compounds 347, 1, 2002; COD 1532444). The relaxed volume is 0.6% larger. In the measured cell, the relaxed fractional coordinates put every atom within 0.05 Å of its measured place."], "notes_on_the_results": {"notes": ["Relaxed EuF₃: space group Pnma, 16 atoms in the primitive cell, 12.82 Å³ per atom, 6.77 g/cm³", "Neighbours: Eu has 9 F at 2.35 to 2.46 Å. F1 has 3 Eu (1 at 2.36, 1 at 2.39 and 1 at 2.46 Å). F2 has 3 Eu (1 at 2.35, 1 at 2.37 and 1 at 2.38 Å). The shortest Eu–Eu distance is 3.72 Å.", "Formation energy: −3.802 eV per atom, from bcc Eu (space group Im-3m, antiferromagnetic in optB86b-vdW) and F₂ molecules.", "A moment of about 6 μB marks Eu as trivalent, or nearly so. The real trivalent ion has no moment in its ground state, since its orbital moment, which is left out here, cancels its spin. Functionals also tend to put its one empty majority-spin 4f level too low, which can make a gap far too narrow.", "Magnetism: ferromagnetic, with a net moment of 6.00 μB per formula unit (μ₀M = 1.364 T). The moments within atomic spheres, whose radii are about 0.4 of each atom's shortest bond and so grow with it, are Eu 5.94, F2 −0.03 μB.", "This is the lowest state found from 12 collinear starts (one more did not converge). On the structure relaxed from parallel spins, rougher runs with fewer k-points give the states these energies in meV per Eu, by the share of Eu–Eu pairs that are opposed: parallel, 0; all at 3.72 Å, all at 3.98 Å, none at 4.38 Å and none at 4.42 Å, +17.4; none at 3.72 Å, half at 3.98 Å, none at 4.38 Å and half at 4.42 Å, +20; half at 3.72 Å, half at 3.98 Å, none at 4.38 Å and half at 4.42 Å, +26. With each relaxed and with the full k-points, the best other state lies 17.3 meV per Eu higher. The list leaves out further states, from +26 up.", "Band gap (optB86b-vdW): none, as the valence and conduction bands overlap, by at least 0.06 eV. The density of states at the Fermi level, averaged over about 0.1 eV, is 2.44 per eV per atom. Its spin polarisation is 100%, in favour of the majority spin. It is a half-metal: the minority spin has a gap of 5.18 eV, with the Fermi level 1.15 eV above the gap's lower edge. But optB86b-vdW puts europium's filled 4f states too high, which often closes a gap, and makes what is said of the two spins unreliable. The electrons here nearly fill whole bands, so the real crystal may well be a semiconductor."], "on_the_method": {"caveats": ["A moment of about 6 μB marks Eu as trivalent, or nearly so. The real trivalent ion has no moment in its ground state, since its orbital moment, which is left out here, cancels its spin. Functionals also tend to put its one empty majority-spin 4f level too low, which can make a gap far too narrow.", "The density of states at the Fermi level, averaged over about 0.1 eV, is 2.44 per eV per atom. Its spin polarisation is 100%, in favour of the majority spin. It is a half-metal: the minority spin has a gap of 5.18 eV, with the Fermi level 1.15 eV above the gap's lower edge. But optB86b-vdW puts europium's filled 4f states too high, which often closes a gap, and makes what is said of the two spins unreliable."]}}, "run_times": {"this_calculation": ["VASP, optB86b-vdW single point, 16 runs (spin-polarised): from 94 s (16 atoms, 24 k-points, light settings) to 2.0 h (32 atoms, 32 k-points, light settings) on 32 vCPUs, summing to 7.8 h.", "The learned potential PET-OMat, finite-difference Hessian to precondition DFT's relaxation, 3 runs (16 atoms): 10 to 11 s each on 4 vCPUs, summing to 32 s.", "VASP, optB86b-vdW relaxation, 3 runs (16 atoms, spin-polarised): from 9.5 min (90 k-points, 3 steps) to 15 min (224 k-points, 3 steps) on 32 vCPUs, summing to 39 min.", "VASP, optB86b-vdW single point, unfinished (64 atoms, 20 k-points, spin-polarised, light settings): 10 h on 32 vCPUs (AMD EPYC).", "VASP, optB86b-vdW single point with band energies (16 atoms, 224 k-points, bands at 146 k-points, spin-polarised): 11 min on 32 vCPUs (Intel Xeon).", "Together these used 595 vCPU-hours."]}}